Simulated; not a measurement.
{"formula": "La8CoRuPd2", "space_group": "P2/m", "property": "plasma frequency and Fermi velocity", "method": {"name": "r²SCAN", "program": "The DFT code and BoltzTraP2 26.3.1", "known_error": "In our tests on 28 metals, its plasma frequencies missed the measured ones by 13% in the median and were mostly too high, most of all in the magnets Fe and FeSn, at 1.7 and 2.6 times the measured."}, "notes": ["BoltzTraP2 interpolated the bands from 1104 irreducible k-points. The sums over the Fermi surface are at 300 K, without spin–orbit coupling. The plasma frequency is Drude's, unscreened. All electrons are taken to have one mean free path λ, which isn't calculated. Correlations that make electrons heavier are left out.", "The remaining notes are on the crystal's structure and ground state.", "r²SCAN puts the magnetic metals Cr, Fe and Co too low in energy beside many of their compounds, so one that has been made can seem unstable, most of all where that element is among its competing phases."], "caution": "The crystal's structure or ground state is in some doubt; see the notes after the results.", "values": {"plasma_frequency_eV": 2.23, "rms_fermi_velocity_1e5_m_per_s": 2.45, "resistivity_times_mean_free_path_1e-16_ohm_m2": 26.4, "lowest_plasma_frequency_eV": 2.05, "highest_plasma_frequency_eV": 2.44, "resistivity_times_mean_free_path_along_best_axis_1e-16_ohm_m2": 23.4, "resistivity_times_mean_free_path_along_worst_axis_1e-16_ohm_m2": 31.1}, "structure": {"cell": {"a": 6.69, "b": 8.568, "c": 6.857, "beta": 92.91}, "sites": [["La", "2m", 0.3171, 0, 0.2353], ["La", "2n", 0.3386, 0.5, 0.2545], ["La", "4o", 0.1647, 0.2514, 0.7814], ["Co", "1a", 0, 0, 0], ["Ru", "1b", 0, 0.5, 0], ["Pd", "2l", 0.5, 0.2428, 0.5]], "relaxed_in": "r²SCAN", "starting_structure": "a calculated one from the Alexandria database"}, "ground_state": {"method": "r²SCAN", "program": "dft", "energy_above_hull_meV_per_atom": 93, "magnetic_order": "none"}, "notes_on_the_results": {"notes": ["The plasma frequency is 2.44 eV at 8° from the normal to the ab plane, 2.20 at 8° from a and 2.05 along b, with a root mean square of 2.23. On their own k-mesh, these sums have 1.04 states per eV and atom at the Fermi level.", "The resistivity times λ is 23.4 × 10⁻¹⁶ Ω m² at 14° from [101], 25.9 at 15° from [10−1] and 31.1 along b, with a harmonic mean of 26.4.", "The remaining notes are on the crystal's structure and ground state.", "Started from a learned potential's guess instead, DFT relaxes the crystal into another form, with space group P2/m and 31.44 Å³ per atom, which is 6 meV per atom lower, and which the energy above the hull doesn't count."]}, "run_times": {"this_property": ["r²SCAN single point with band energies, 7 runs (12 atoms, 108 k-points): from 18 s (bands at 65 k-points) to 69 s (bands at 1,104 k-points) on 16 vCPUs (AMD EPYC), summing to 4.6 min.", "BoltzTraP2, band interpolation and Boltzmann transport, 4 runs (12 atoms, 9 bands): from 2 s (168 irreducible k-points) to 6 s (1,104 irreducible k-points) on 4 vCPUs (Intel Xeon), summing to 14 s.", "Together these used 75 vCPU-minutes."]}}